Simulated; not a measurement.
{"formula": "TlCuHfS3", "space_group": "Cmcm", "property": "relaxed structure and formation energy", "method": {"name": "r²SCAN", "program": "our DFT code", "known_error": "On compounds other than oxides and halides in our tests, it missed measured formation enthalpies by 0.06 eV per atom and volumes by 1.6% on average. Its competing phases and elements may have used one too. Put on one zero, their energies agreed within 0.13 meV per atom in nine of ten, but about one magnetic run in fifty ended in another state."}, "notes": ["A learned potential took the relaxation's first steps, and DFT finished it. No distortion of lower symmetry was looked for, except any that an order of spins or orbitals brings, so the crystal may be unstable against one.", "The values with spin–orbit coupling rest on a further run, with no atom moved. All the others leave it out. In our tests on six compounds, our DFT code and VASP differed by 0.01 eV per atom on average in the coupling's effect on the formation energy.", "The hull is built from a list of measured and predicted phases of these elements, in the same method. Most of those were relaxed by a learned potential and then loosely by DFT, which in a few left the potential's cell as it was.", "In our tests the cohesive energies of 22 transition metals missed by 0.4 eV per atom on average, and a compound carries its elements' errors in proportion.", "Without spin–orbit coupling, which lowers free atoms of Tl, Pb, Bi and Po, the cohesive energy is too high.", "A label such as S1 counts that element's sites, in the structure's order.", "Our list of phases has no other structure of this formula, so none was compared.", "r²SCAN puts Cu's and Ag's filled d levels too high, so such a compound's gap is typically 0.6 to 1.1 eV too narrow, and can close."], "values": {"formation_energy_eV_per_atom": -1.167, "energy_above_hull_meV_per_atom": 0, "cohesive_energy_eV_per_atom": 4.7, "band_gap_eV": 1.05, "gap_is_direct": false, "least_direct_gap_eV": 1.07, "density_g_per_cm3": 7.0, "volume_Å3_per_atom": 21.46, "magnetic_order": "none", "formation_energy_with_spin_orbit_eV_per_atom": -1.137, "band_gap_with_spin_orbit_eV": 1.04, "least_direct_gap_with_spin_orbit_eV": 1.06, "dimensions_of_bonding": 3, "is_polar": false, "nearest_neighbours_Å": {"Cu–S": 2.28, "Hf–S": 2.57, "Tl–S": 3.2}, "neighbours": {"Tl": "8 S (2 at 3.20, 4 at 3.33 and 2 at 3.39 Å), 2 Cu at 3.62 Å and 2 Tl at 3.70 Å", "Cu": "4 S (2 at 2.28 and 2 at 2.33 Å), 4 Hf at 3.12 Å and 2 Tl at 3.62 Å [CuS₄ tetrahedron, angles 105 to 119°]", "Hf": "6 S (4 at 2.57 and 2 at 2.58 Å), 4 Cu at 3.12 Å and 2 Hf at 3.70 Å [HfS₆ octahedron]", "S1": "2 Cu at 2.33 Å (105° apart), 2 Hf at 2.58 Å and 2 Tl at 3.20 Å", "S2": "1 Cu at 2.28 Å, 2 Hf at 2.57 Å and 3 Tl (2 at 3.33 and 1 at 3.39 Å)"}, "shortest_distances_of_other_pairs_Å": {"Cu–Cu": 3.7}, "lowest_mixture_of_other_formulas": [{"formula": "Cu2HfS3", "space_group": "P2_1/m", "share_of_atoms": 0.5, "formation_energy_eV_per_atom": -1.026, "structure_is_by_analogy": true}, {"formula": "Tl2HfS3", "space_group": "P2_1/m", "share_of_atoms": 0.5, "formation_energy_eV_per_atom": -1.177, "structure_is_by_analogy": true}], "energy_above_that_mixture_meV_per_atom": -66}, "structure": {"cell": {"a": 3.704, "b": 14.248, "c": 9.76}, "sites": [["Tl", "4c", 0, 0.2578, 0.25], ["Cu", "4c", 0, 0.5398, 0.25], ["Hf", "4a", 0, 0, 0], ["S", "4c", 0, 0.9409, 0.25], ["S", "8f", 0, 0.3795, 0.5486]], "relaxed_in": "r²SCAN", "before_relaxation": {"source": "a calculated one from the Materials Project", "space_group": "Cmcm", "cell": {"a": 3.7, "b": 14.267, "c": 9.738}, "sites": [["Tl", "4c", 0, 0.2562, 0.25], ["Cu", "4c", 0, 0.5386, 0.25], ["Hf", "4a", 0, 0, 0], ["S", "4c", 0, 0.9406, 0.25], ["S", "8f", 0, 0.3801, 0.5486]]}}, "notes_on_the_results": {"notes": ["Through its 8 S, Tl shares faces with 2 Tl, edges with 4 Tl, 3 Cu and 6 Hf, and corners with 4 Cu and 4 Hf. Through its 4 S, Cu shares edges with 3 Tl and 4 Hf, and corners with 4 Tl and 2 Cu (Cu–S–Cu 105°). Through its 6 S, Hf shares edges with 6 Tl, 4 Cu and 2 Hf, and corners with 4 Tl and 2 Hf (Hf–S–Hf 142°).", "The formation energy is relative to hcp Tl, fcc Cu, hcp Hf and orthorhombic S₈.", "The relaxed crystal is itself among the listed phases, one from the Materials Project, and the Materials Project or the COD lists a sample in its space group.", "No moments survive from a start with parallel spins.", "The band gap is indirect, from the zone-boundary point k = (0, 1, 0) to Γ. The least direct gap lies at Γ. Here k is in the reciprocal axes of the conventional cell."]}, "run_times": {"relaxation_and_ground_state": ["Our DFT code, r²SCAN single point, 2 runs (12 atoms): 14 s (24 k-points) and 18 s (48 k-points, spin-polarised) on 4 vCPUs (AMD EPYC).", "Our DFT code, r²SCAN relaxation (12 atoms, 48 k-points, 6 steps): 22 s on 4 vCPUs (AMD EPYC).", "Our DFT code, r²SCAN relaxation (12 atoms, 144 k-points, 3 steps): 11 s on 16 vCPUs (AMD EPYC).", "Our DFT code, r²SCAN single point with band energies (12 atoms, 48 k-points, bands at 69 k-points): 12 s on 16 vCPUs (AMD EPYC).", "Our DFT code, r²SCAN single point with band energies (12 atoms, 48 k-points, bands at 8 k-points): 17 s on 4 vCPUs (AMD EPYC).", "Our DFT code, r²SCAN+SOC single point with band energies (12 atoms, 24 k-points, bands at 9 k-points): 11 s on 16 vCPUs (AMD EPYC).", "Together these used 14 vCPU-minutes."]}}